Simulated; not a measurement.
{"formula": "Cr3Pd12Cu", "space_group": "P4/mmm", "property": "orbital make-up of the electronic states", "method": {"name": "r²SCAN, with Löwdin's projections of the states", "program": "our DFT code", "known_error": "In our tests on 61 crystals, our DFT code and VASP agreed within 0.05 eV on a centre and 1 point on a share nine times in ten, but another choice of orbitals often changes a share by 10 to 60% of itself, and typically moves a centre by 0.1 eV, or by 0.3 for an early metal's d and 0.7 for a metal's p."}, "notes": ["Our DFT code projects the states on free atoms' orbitals, made orthogonal by Löwdin's method, and our own script averages over energy, so counts and shares are approximate.", "A shell's centre is the mean energy of the middle 80% of its filled states, over all its element's atoms, and its marks are the means around their 10% and 90% points. Its count includes its share of the bonds, so a formally empty shell has one too.", "Energies are from the Fermi level, and states are counted down to −12 eV, or −17 for Cr 3d. A shell may have gaps between its marks, so its centre is a mean and needn't be a level. Weight in a distant band can pull a mark far out, and the centre too.", "Densities of states are of both spins, and are converged to about 5%, except beside narrow peaks and in dips. Those at the Fermi level are averaged over about 0.1 eV, so beside a steep edge they take in its tail.", "The rest of the states lies in shells that aren't named, such as most elements' outer s, or in no orbital, as between the atoms. Most metals' empty p shells aren't projected on, so their neighbours' counts and shares take in part of that weight.", "The remaining notes are on the crystal's structure and ground state.", "r²SCAN puts the magnetic metals Cr, Fe and Co too low in energy beside many of their compounds, so one that has been made can seem unstable, most of all where that element is among its competing phases.", "r²SCAN can give a metal moments that are too large, or that the real one lacks, and can choose the wrong order."], "values": {"filled_shells": {"Cr 3d": {"electrons_per_atom": 4.8, "centre_eV": -1.85, "lower_mark_eV": -4.4, "upper_mark_eV": -0.3}, "Pd 4d": {"electrons_per_atom": 9.3, "centre_eV": -2.78, "lower_mark_eV": -4.7, "upper_mark_eV": -0.7}, "Cu 3d": {"electrons_per_atom": 9.8, "centre_eV": -2.01, "lower_mark_eV": -3.6, "upper_mark_eV": -0.9}}, "states_at_the_fermi_level_per_eV_per_atom": 1.35, "mean_states_per_eV_per_atom_in_ranges_from_the_fermi_level": {"−1.5 to 0 eV": 1.52, "−0.3 to 0 eV": 1.49, "0 to 0.3 eV": 0.87, "0 to 1.5 eV": 0.45}, "shares_at_the_fermi_level_percent": {"Pd 4d": 68, "Cr 3d": 24, "Cu 3d": 1, "the rest": 7}, "states_at_the_fermi_level_per_eV_per_atom_of_its_element": {"Cr 3d": 1.73, "Pd 4d": 1.21, "Cu 3d": 0.31}}, "structure": {"cell": {"a": 3.882, "c": 15.496}, "sites": [["Cr", "1a", 0, 0, 0], ["Cr", "2g", 0, 0, 0.2528], ["Pd", "1c", 0.5, 0.5, 0], ["Pd", "1d", 0.5, 0.5, 0.5], ["Pd", "2h", 0.5, 0.5, 0.2519], ["Pd", "4i", 0, 0.5, 0.1264], ["Pd", "4i", 0, 0.5, 0.3772], ["Cu", "1b", 0, 0, 0.5]], "relaxed_in": "r²SCAN", "starting_structure": "a calculated one from the Alexandria database"}, "ground_state": {"method": "r²SCAN", "program": "our DFT code", "energy_above_hull_meV_per_atom": 4, "magnetic_order": "antiferromagnetic"}, "notes_on_the_results": {"notes": ["Within 1.5 eV of the Fermi level the density of states, per eV and atom and averaged over about 0.1 eV, is highest (1.97) at the lower end of that range. Within 1.5 eV of the Fermi level it is lowest (0.21) at the upper end of that range."]}, "run_times": {"this_property": ["Our DFT code, r²SCAN single point with density of states (32 atoms, 7×7×7 k-mesh, 12×12×12 k-mesh for the density of states, spin-polarised): 8.4 min on 16 vCPUs (AMD EPYC)."]}}